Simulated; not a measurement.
{"formula": "KHF2", "space_group": "I4/mcm", "property": "the optical frequencies, with the atoms that move in each", "method": {"name": "lattice dynamics at Γ, starting from the crystal as relaxed in BLYP", "program": "our DFT code", "run_in": "BLYP", "as_run": ["Our DFT code calculated the vibrations at Γ by perturbation theory in BLYP, for the relaxed crystal."], "in_general": "The harmonic frequencies at the zone centre of the primitive cell are calculated in the ground state's own method and magnetic order, for a metal or an insulator. They leave out the longitudinal shift, anharmonicity and the rest of the zone, so they can't show that a crystal is stable. Against 15 or more crystals' measurements, r²SCAN's and HSE06's highest frequency was typically 2 or 3% off, more if soft. Our DFT code gives the force constants, or VASP the forces on displaced atoms, from which our own scripts take them. The scripts impose the crystal's symmetry and the acoustic sum rule, and find the modes."}, "notes": ["Our DFT code calculated the vibrations at Γ by perturbation theory in BLYP, for the relaxed crystal."], "structure": {"cell": {"a": 5.79, "c": 6.985}, "sites": [["K", "4a", 0, 0, 0.25], ["H", "4d", 0, 0.5, 0], ["F", "8h", 0.1409, 0.6409, 0]], "relaxed_in": "BLYP", "starting_structure": "a measured one from the Crystallography Open Database"}, "values": {"lowest_optical_vibration_at_Γ_in_cm⁻¹": 97, "highest_vibration_at_Γ_without_the_longitudinal_shift_in_cm⁻¹": 1348}, "notes_on_the_results": {"notes": ["Optical vibrations at Γ in cm⁻¹, each with the element that has the largest share of its kinetic energy: 97 (97% F), 104 (×2, 81% K), 119 (×2, 81% F), 119 (×2, 54% F), 121 (100% F), 124 (50% K), 145 (77% K), 155 (×2, 93% F), 172 (77% F), 610 (100% F), 618 (100% F), 1204 (×2, 98% H), 1220 (98% H), 1264 (97% H), 1348 (×2, 98% H). In a polar crystal these are the transverse frequencies.", "Each element's frequency in cm⁻¹, if one of its atoms moved in every primitive cell, all in step, with the other atoms held, as a root mean square over sites and directions: K 108, H 1251 and F 306. The root mean square of all the frequencies at Γ, with the three acoustic ones as zero, is 664 cm⁻¹."]}, "run_times": {"this_calculation": ["Our DFT code, BLYP DFPT Γ-point phonons with their ground state (8 atoms, 72 k-points): 14 s on 4 vCPUs (AMD EPYC)."]}}